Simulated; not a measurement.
{"material": "amorphous Hf₀.₉P₀.₁O₂.₀₅ on SiGe₃", "family": "amorphous insulators on silicon, germanium and other cubic channels", "design": {"channel": "SiGe3", "host": "Hf", "guest": "P", "share": 0.1, "nitrogen": 0}, "what": "band alignment of amorphous Hf₀.₉P₀.₁O₂.₀₅ and SiGe₃(001), as the mean of 10 stacks", "method": "A stack is periodic, with two abrupt interfaces on SiGe₃(001), and has no native oxide, interlayer, hydrogen or fixed charge. The insulator has just enough extra anions to take the electrons of the faces' cut bonds. The channel is an unstrained, ordered cell of eight atoms, and not a random alloy. The insulator was melted and quenched between the faces by the learned potential PET-MAD, with every mass set to 25 u, under restraints that keep the channel whole, its back bonds free of anions, the anions apart and the film unpolarised. Then r²SCAN relaxed it for up to about eight steps at one k-point, with the channel's inner planes held, and lined up the two sides by the potentials at their atoms. The insulator's edges are medians over 6 cells of the glass alone, which PET-MAD quenched and r²SCAN relaxed. They are from PBE0 with 1/ε∞ of exact exchange, in one snapshot of PET-MAD's zero-point and 300 K vibrations. The channel's edges are HSE06's at r²SCAN's lattice, with the valence edge raised as spin–orbit coupling raises r²SCAN's. The code is our DFT code, but for the channel's lattice and spin–orbit shift and the glass's ε∞, which are VASP's. The optical permittivity is from r²SCAN in VASP.", "check_against_measurements": {"summary": "This method failed its check, against internal photoemission from one group on 12 channels and photoemission from seven groups on silicon. Between channels, a change in the insulator's conduction edge over the channel's valence edge was 0.68 eV off (root mean square), where 0.5 was allowed and predicting no change gives 0.70. A change of insulator was 0.69 eV off for electrons, against 0.64, and 0.87 for holes, against 0.92. Without silica, both were about twice as far off as predicting no change. Against internal photoemission, the conduction edges of insulators other than silica lay 0.5 eV too low on silicon, on average, and 0.5 eV too high on germanium. Barriers for holes were 0.7 eV too high on average, and Al₂O₃'s and HfO₂'s on silicon 0.9 to 2.3 eV too high. Nine of the alloy channels weren't compared, SiGe among them. The channel's gap, which the barrier for electrons subtracts, is unchecked, as are the density, the permittivity and the bonds.", "properties": {}}, "caveats": ["The potential feels no long-range field, and it sets where the ions near the interface end up, and so the interface's dipole. Melting eight pairs again in r²SCAN moved their mean barriers by up to 0.7 eV, and the standard errors leave that out.", "A stack has a gap if r²SCAN gives it over 0.3 eV at its one k-point. The others are averaged in, and the mean is unsound if they are the majority.", "By our own rule, a cell is partly crystallised if its cations' strongest Bragg peak is over half a perfect crystal's. Glassy ones have 0.15 to 0.4 of it, and some lie between.", "The hybrid's gaps of these glasses can miss those of real films by about 2 eV either way. Silica's is 9.9 eV against a measured 8.9 (Afanas'ev and Stesmans, 2000)."], "percent_of_stacks_with_a_gap": 100.0, "channel_gap_ev": 0.817, "values": {"electron_barrier_ev": 2.547, "hole_barrier_ev": 3.034, "insulator_gap_ev": 6.398, "density_g_cm3": 7.89, "optical_permittivity": 3.759}, "standard_errors_of_sampling": {"electron_barrier_ev": 0.163, "hole_barrier_ev": 0.159, "insulator_gap_ev": 0.081, "density_g_cm3": 0.08, "optical_permittivity": 0.035}, "standard_deviation_between_stacks_ev": 0.483, "with_the_glass_edges_from": {"r2scan": {"electron_barrier_ev": 1.856, "hole_barrier_ev": 1.999}, "hse06": {"electron_barrier_ev": 2.246, "hole_barrier_ev": 2.703}, "dielectric_dependent_pbe0_at_rest": {"electron_barrier_ev": 2.678, "hole_barrier_ev": 3.201}}, "partly_crystallised_but_counted_with_the_rest": {"stacks": "0 of 10", "cells_of_the_glass": "0 of 6"}, "definitions": "The barrier for holes is the channel's valence edge less the insulator's, and that for electrons is the insulator's conduction edge less the channel's. By our own rule, the glass's valence edge passes over one filled level for every 20 anions, which in oxides usually puts it 0.2 to 0.7 eV under the highest, and with nitrogen can put it further. Its conduction edge passes over up to as many empty levels that are spread over fewer than ten atoms.", "run_times": ["r²SCAN and HSE06 on the channel's crystal in our DFT code (8 atoms): 227 s on 16 vCPUs (AMD EPYC).", "melt, quench and vibrations of the glass with PET-MAD, 6 runs (110 atoms): 2,249 to 2,726 s each on 4 vCPUs (AMD EPYC).", "r²SCAN relaxation of the glass in our DFT code, 6 runs (110 atoms): 255 to 842 s each on 16 vCPUs (AMD EPYC).", "levels of the glass in our DFT code, once with HSE06 and twice with dielectric-dependent PBE0, 6 runs (110 atoms): 584 to 987 s each on 16 vCPUs (AMD EPYC, Intel Xeon).", "melt and quench of the insulator on the channel with PET-MAD, 10 runs (226 atoms): 733 to 3,907 s each on 16 vCPUs (AMD EPYC, Intel Xeon).", "r²SCAN relaxation of the stack in our DFT code, 10 runs (226 atoms): 285 to 1,036 s each on 16 vCPUs (AMD EPYC, Intel Xeon)."]}